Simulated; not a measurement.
{"formula": "ZrTiPd2Cu2In2", "space_group": "P-4m2", "property": "Bader charges", "method": {"name": "r²SCAN, with Bader's analysis of the density", "program": "our DFT code", "known_error": "In our tests on over 100 crystals, our DFT code's and VASP's mean charges of an element differed by 0.01 e in the median, and by about 0.3 e at most, in perchlorates, where our DFT code's match a calculation with all the electrons."}, "notes": ["Sites are numbered by element in the order of the structure's list, and are given only where an element's atoms differ by 0.05 e or more.", "A Bader charge is not an oxidation state: in a salt it's usually smaller, and in an alloy it also counts how the atoms share the space.", "Our own script averages the atoms' charges, and gives any maximum of the density on a bond between two like atoms of a non-metal or metalloid to those atoms.", "Electrons between the atoms, as in an electride, count as an atom's unless the density has a maximum there."], "values": {"mean_charges_e": {"Zr": 1.58, "Ti": 1.42, "Pd": -1.16, "Cu": -0.49, "In": 0.16}, "charges_of_unlike_sites_e": {"In1": 0.09, "In2": 0.22}, "mean_basin_volumes_Å3": {"Zr": 14.1, "Ti": 10.8, "Pd": 20.1, "Cu": 15.3, "In": 17.8}}, "structure": {"cell": {"a": 4.519, "c": 6.431}, "sites": [["Zr", "1a", 0, 0, 0], ["Ti", "1c", 0.5, 0.5, 0.5], ["Pd", "2g", 0, 0.5, 0.2605], ["Cu", "2g", 0, 0.5, 0.7349], ["In", "1b", 0.5, 0.5, 0], ["In", "1d", 0, 0, 0.5]], "relaxed_in": "r²SCAN", "starting_structure": "a calculated one from the Open Quantum Materials Database"}, "ground_state": {"method": "r²SCAN", "program": "our DFT code", "energy_above_hull_meV_per_atom": 11, "magnetic_order": "none"}, "run_times": {"this_property": ["Our DFT code, r²SCAN single point with Bader charges (8 atoms, 640 k-points): 32 s on 4 vCPUs (AMD EPYC)."]}}